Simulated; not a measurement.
{"formula": "SrFe3Ge2", "space_group": "P6_3/mmc", "property": "magnetocrystalline anisotropy and orbital moments", "method": {"name": "r²SCAN with spin–orbit coupling, in the projected form, by second variation, summed by tetrahedra", "program": "dft", "known_error": "On 20 ferromagnetic metals in our tests, given their measured structures and orders, it had the measured easy direction for 16 and the anisotropy constant within a factor of two for 10, but another order can reverse its sign. r²SCAN has no unique form for spins that can tilt. On 60 random magnets with small cells, in the DFT code but with smearing, older PAW data and coarser k-meshes, the spin–orbit part in its multicollinear form, which we trust less, differed from the projected form's by a median of 21%, and had the other sign for 6. In the projected form, second variation came within 10% of self-consistent runs for 56 of the 58 of those that had both."}, "notes": ["In the calculated order, spins are parallel out to 5.07 Å, and opposed in all of the Fe2–Fe2 pairs at 5.50 Å and in none of the Fe1–Fe2 pairs at 6.29 Å. An element's sites are numbered as they come in the structure. The real crystal's pattern can be another.", "Spin–orbit coupling is added to the collinear state by second variation. In r²SCAN the spin moments within atomic spheres are Fe1 ±2.84, Fe2 ±2.15, Ge ±0.06 μB.", "The anisotropy is for 0 K, and includes the dipolar energy. We haven't tested the orbital moments against measurements.", "The remaining notes are on the crystal's structure and ground state.", "r²SCAN puts the magnetic metals Cr, Fe and Co too low in energy beside many of their compounds, so one that has been made can seem unstable, most of all where that element is among its competing phases.", "r²SCAN can give a metal moments that are too large, or that the real one lacks, and can choose the wrong order."], "caution": "The crystal's structure or ground state is in some doubt; see the notes after the results.", "structure": {"cell": {"a": 4.072, "c": 14.808}, "sites": [["Sr", "2b", 0, 0, 0.25], ["Fe", "2a", 0, 0, 0], ["Fe", "4f", "1/3", "2/3", 0.0641], ["Ge", "4f", "1/3", "2/3", 0.6007]], "relaxed_in": "r²SCAN", "starting_structure": "a calculated one from the Alexandria database"}, "values": {"anisotropy_constant_MJ_per_m3": 0.13, "anisotropy_energy_meV_per_magnetic_atom": 0.029, "easy_axis": "c", "direction_is_clear_of_the_k_point_error": true, "orbital_moments_μB": {"spins along c": {"Fe1": 0.05, "Fe2": 0.062}, "spins along a": {"Fe1": 0.051, "Fe2": 0.056}}}, "ground_state": {"method": "r²SCAN", "program": "dft", "energy_above_hull_meV_per_atom": 61, "magnetic_order": "antiferromagnetic", "kind_of_order_is_decided_in_this_method": false}, "notes_on_the_results": {"notes": ["The easy axis is c. Spins at right angles to it, along a, cost 0.0295 meV per magnetic atom more, so K = 0.133 MJ/m³, to within about 0.030 from the k-points and how they are summed.", "In meV per magnetic atom, the energy along a less that along c is made of +0.139 from spin–orbit coupling in second variation with smearing, −0.005 from removing the smearing and −0.105 from the dipolar fields between the atoms (without a sample's shape). Half the change in each element's spin–orbit energy is Sr +0.006, Fe +0.127, Ge +0.004. That splits what two elements cause together equally between them, and would add up to the first part if second order were exact.", "Orbital moments are means over a site's atoms, projected on orthogonalised (Löwdin) atomic orbitals, in second variation, and positive where parallel to the atom's spin.", "The dipolar part is summed over the spin density of the run without spin–orbit coupling. It leaves out each atom's field on itself, taking an atom to be all the points that lie nearest to it.", "In its projected form, r²SCAN sees the spin density only along the direction that is being tested, so a tilt of the spins away from that direction has no exchange field.", "The finest k-mesh has 1,944 points. The directions' energies are summed on it by tetrahedra, which have no smearing but converge more slowly with the k-mesh. The density, the spin and orbital moments and the elements' shares have a Gaussian smearing of 0.1 eV. The PAW data and the cutoff, of 561 eV, are the defaults of the DFT code.", "The remaining notes are on the crystal's structure and ground state.", "The magnetic order is undecided, since the lowest states are too close to rank with confidence."]}, "run_times": {"this_property": ["r²SCAN single point (12 atoms, 243 k-points, spin-polarised): 42 s on 4 vCPUs (Intel Xeon).", "NumPy and SciPy, dipolar sum over the spin density: 10 s on 4 vCPUs (Intel Xeon).", "r²SCAN single point with force-theorem magnetic anisotropy, continued from the converged state (12 atoms, 243 k-points, 1,944-point k-mesh for the non-self-consistent bands, spin-polarised): 6.3 min on 4 vCPUs (Intel Xeon).", "Together these used 29 vCPU-minutes."]}}